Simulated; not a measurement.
{"formula": "C10H8Cl2CuN2", "space_group": "P-1", "property": "electric field gradients and quadrupole couplings", "method": {"name": "r²SCAN+rVV10", "program": "dft", "known_error": "In our tests on 74 crystals, none a known magnet or with a U, 83 quadrupole couplings lay typically 10% from the measured ones, but small ones can be far off, and in four salts with nearly degenerate d orbitals Fe's Mössbauer splittings were mostly 1.6 to 3 times too large."}, "notes": ["The gradients are for atoms at rest. Vzz is the tensor's principal value of largest size. A coupling is the size of eQVzz/h, for the isotope's tabulated quadrupole moment Q (Stone, IAEA, INDC(NDS)-0833, 2021). A site's number counts its element's sites in the structure's order.", "The gradients are those of the magnetic state, whose order, uneven filling of the orbitals or slight distortion can give a site a gradient or an asymmetry that the structure's symmetry forbids. Where it makes a site's atoms differ, the largest is given. An NQR line leaves out the hyperfine field of that order, which would split it.", "Our tests had no ²H, and no ¹⁴N in a molecule. Where water or a CH₃, NH₃ or NH₄ group turns, a measured coupling is an average, and can be far smaller.", "The remaining notes are on the crystal's structure and ground state.", "r²SCAN binds monovalent Cu in halides too weakly against divalent Cu and the metal, by 0.3 to 0.5 eV for each Cu atom in our tests against measurement. So it makes the real CuCl, CuBr and CuI unstable, and halides with less Cu too stable.", "Without a U, the gap in r²SCAN+rVV10 of a compound with moments on an open d shell can be several times too narrow.", "r²SCAN+rVV10 can choose the wrong magnetic order, or give one to a crystal that really has none."], "caution": "Some of these results are doubtful; see the notes after them.", "structure": {"cell": {"a": 7.118, "b": 8.931, "c": 9.167, "alpha": 114.56, "beta": 104.99, "gamma": 97.96}, "sites": [["N", "2i", 0.0671, 0.1787, 0.3406], ["N", "2i", 0.3623, 0.3199, 0.6359], ["H", "2i", 0.1322, 0.3082, 0.9633], ["H", "2i", 0.1281, 0.8047, 0.3231], ["H", "2i", 0.137, 0.788, 0.8385], ["H", "2i", 0.2795, 0.1041, 0.0441], ["H", "2i", 0.2883, 0.6089, -0.0008], ["H", "2i", 0.3258, 0.9148, 0.5716], ["H", "2i", 0.411, 0.9308, 0.143], ["H", "2i", 0.4468, 0.4588, 0.1566], ["Cu", "2i", 0.2251, 0.4266, 0.4987], ["C", "2i", 0.0826, 0.8833, 0.8095], ["C", "2i", 0.0683, 0.8918, 0.2829], ["C", "2i", 0.0804, 0.1716, 0.8762], ["C", "2i", 0.1395, 0.0682, 0.3887], ["C", "2i", 0.1601, 0.0577, 0.9218], ["C", "2i", 0.2987, 0.1472, 0.5573], ["C", "2i", 0.3792, 0.0536, 0.6338], ["C", "2i", 0.4057, 0.6813, 0.1249], ["C", "2i", 0.4722, 0.8589, 0.2047], ["C", "2i", 0.4925, 0.5969, 0.2099], ["Cl", "2i", 0.055, 0.52, 0.3215], ["Cl", "2i", 0.4501, 0.6888, 0.672]], "relaxed_in": "r²SCAN+rVV10", "starting_structure": "a measured one from the Crystallography Open Database"}, "values": {"sites": {"N1": {"Vzz_1e21_V_per_m2": -5.76, "asymmetry": 0.09, "isotope": "14N", "quadrupole_coupling_size_MHz": 2.85, "highest_NQR_line_MHz": 2.2}, "N2": {"Vzz_1e21_V_per_m2": -5.65, "asymmetry": 0.05, "isotope": "14N", "quadrupole_coupling_size_MHz": 2.79, "highest_NQR_line_MHz": 2.13}, "H1": {"Vzz_1e21_V_per_m2": 2.85, "asymmetry": 0.04, "isotope": "2H", "quadrupole_coupling_size_MHz": 0.197, "highest_NQR_line_MHz": 0.15}, "H2": {"Vzz_1e21_V_per_m2": 2.74, "asymmetry": 0.07, "isotope": "2H", "quadrupole_coupling_size_MHz": 0.19, "highest_NQR_line_MHz": 0.146}, "H3": {"Vzz_1e21_V_per_m2": 2.76, "asymmetry": 0.08, "isotope": "2H", "quadrupole_coupling_size_MHz": 0.191, "highest_NQR_line_MHz": 0.147}, "H4": {"Vzz_1e21_V_per_m2": 2.76, "asymmetry": 0.06, "isotope": "2H", "quadrupole_coupling_size_MHz": 0.191, "highest_NQR_line_MHz": 0.146}, "H5": {"Vzz_1e21_V_per_m2": 2.78, "asymmetry": 0.07, "isotope": "2H", "quadrupole_coupling_size_MHz": 0.192, "highest_NQR_line_MHz": 0.147}, "H6": {"Vzz_1e21_V_per_m2": 2.75, "asymmetry": 0.06, "isotope": "2H", "quadrupole_coupling_size_MHz": 0.19, "highest_NQR_line_MHz": 0.145}, "H7": {"Vzz_1e21_V_per_m2": 2.89, "asymmetry": 0.03, "isotope": "2H", "quadrupole_coupling_size_MHz": 0.199, "highest_NQR_line_MHz": 0.151}, "H8": {"Vzz_1e21_V_per_m2": 2.77, "asymmetry": 0.07, "isotope": "2H", "quadrupole_coupling_size_MHz": 0.191, "highest_NQR_line_MHz": 0.147}, "Cu": {"Vzz_1e21_V_per_m2": -9.8, "asymmetry": 0.05, "Vzz_axis": "at 86° to its shortest bond (to N)", "isotope": "63Cu", "quadrupole_coupling_size_MHz": 52.1, "highest_NQR_line_MHz": 26.1}, "C1": {"Vzz_1e21_V_per_m2": 3.34, "asymmetry": 0.9}, "C2": {"Vzz_1e21_V_per_m2": 3.24, "asymmetry": 0.23}, "C3": {"Vzz_1e21_V_per_m2": 3.8, "asymmetry": 0.07}, "C4": {"Vzz_1e21_V_per_m2": -2.31, "asymmetry": 1.0}, "C5": {"Vzz_1e21_V_per_m2": 3.18, "asymmetry": 0.09}, "C6": {"Vzz_1e21_V_per_m2": 2.32, "asymmetry": 0.98}, "C7": {"Vzz_1e21_V_per_m2": 3.08, "asymmetry": 0.2}, "C8": {"Vzz_1e21_V_per_m2": 2.98, "asymmetry": 0.06}, "C9": {"Vzz_1e21_V_per_m2": 3.88, "asymmetry": 0.06}, "C10": {"Vzz_1e21_V_per_m2": 3.35, "asymmetry": 0.87}, "Cl1": {"Vzz_1e21_V_per_m2": 11.9, "asymmetry": 0.47, "isotope": "35Cl", "quadrupole_coupling_size_MHz": 23.6, "highest_NQR_line_MHz": 12.2}, "Cl2": {"Vzz_1e21_V_per_m2": 12.9, "asymmetry": 0.28, "isotope": "35Cl", "quadrupole_coupling_size_MHz": 25.5, "highest_NQR_line_MHz": 12.9}}}, "ground_state": {"method": "r²SCAN+rVV10", "program": "dft", "energy_above_hull_meV_per_atom": 247, "magnetic_order": "ferromagnetic", "kind_of_order_is_decided_in_this_method": false}, "notes_on_the_results": {"notes": ["By Löwdin's projections, Cu's d orbitals hold 9.37 electrons, and dxy + dx²−y² − (dxz + dyz)/2 − dz² is −0.53, with z along the axis of Vzz. These counts move charge from anions to cations, so they compare only between sites with like neighbours, and to about 0.03 electron. A positive imbalance makes Vzz more positive, but uneven p orbitals, which aren't counted, often outweigh it.", "Where the asymmetry is near 1, Vzz's sign and axis say little.", "The remaining notes are on the crystal's structure and ground state.", "The magnetic order is undecided, since the lowest states are too close to rank with confidence.", "The gap depends on the order: in r²SCAN+rVV10 and on the same k-points, another state, with opposed spins and no net moment, has a gap that is 0.12 eV wider."]}, "run_times": {"this_property": ["r²SCAN+rVV10 single point with electric field gradients (46 atoms, 96 k-points, spin-polarised): 2.0 min on 16 vCPUs (Intel Xeon).", "r²SCAN+rVV10 single point (46 atoms, 96 k-points, spin-polarised): 3.4 min on 16 vCPUs (Intel Xeon).", "Together these used 87 vCPU-minutes."]}}